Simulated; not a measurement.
{"formula": "RbNdTa2O7", "space_group": "P4/mmm", "property": "elastic stiffness", "method": {"name": "r²SCAN, from the stresses under strains of about 1% with the atoms relaxed, at 0 K", "program": "our DFT code", "known_error": "In our tests of r²SCAN on semiconductors and insulators without moments, the bulk modulus was typically 6% from the measured one (167 crystals), and the shear modulus 4%, mostly too high (57)."}, "notes": ["The constants are the independent ones, in Voigt's notation, with x along a and y in the plane of a and b.", "The first three moduli are a polycrystal's, as Hill's means of Reuss's and Voigt's bounds, and they give the sound speeds and the Debye temperature. The hydrostatic bulk modulus is a single crystal's, in the limit of zero pressure. The minimum conductivity is Cahill's estimate of what vibrations alone would carry in the same solid fully disordered, at high temperature, and isn't the crystal's.", "An elastically stable crystal can still have unstable vibrations.", "With 4f held in the core, any softening from those electrons' order or their response to a strain is left out. In our tests on 19 such crystals of trivalent lanthanides, eight of them elements, the bulk modulus was typically 4% from the measured one.", "The values leave out spin–orbit coupling.", "The remaining notes are on the crystal's structure and ground state.", "Nd is calculated as trivalent, with its 4f electrons held in the core, so their moment and levels are left out. Its PAW file is pslibrary's, regenerated with an added f projector that was set by agreement with VASP.", "The gap in r²SCAN is usually too narrow, but the 4f levels that are left out, above all Pr's and Tb's, can really lie inside a wide gap, and make the real one narrower still.", "The ground state's values with spin–orbit coupling are our DFT code's without it, plus the changes that VASP finds in r²SCAN, since our DFT code can't add it with our PAW files that hold 4f electrons in the core."], "caution": "Some of these results are doubtful; see the notes after them.", "values": {"bulk_modulus_GPa": 86.9, "shear_modulus_GPa": 33.2, "young_modulus_GPa": 88.4, "poisson_ratio": 0.33, "elastically_stable": true, "elastic_constants_GPa": {"C11": 263, "C12": 6.9, "C13": 45.7, "C33": 106, "C44": 7.0, "C66": 64.4}, "density_g_per_cm3": 7.0, "hydrostatic_bulk_modulus_GPa": 81.8, "bulk_modulus_bounds_GPa": [81.8, 92.1], "shear_modulus_bounds_GPa": [15.1, 51.3], "universal_anisotropy_index": 12, "bulk_over_shear_modulus": 2.62, "young_moduli_along_x_y_z_GPa": [243, 243, 90.6], "linear_compressibilities_along_x_y_z_per_TPa": [2.47, 2.47, 7.3], "longitudinal_sound_speed_km_per_s": 4.33, "transverse_sound_speed_km_per_s": 2.18, "mean_sound_speed_km_per_s": 2.44, "debye_temperature_K": 294, "minimum_lattice_thermal_conductivity_W_per_m_K": 0.79}, "structure": {"cell": {"a": 3.864, "c": 11.187}, "sites": [["Rb", "1a", 0, 0, 0], ["Nd", "1b", 0, 0, 0.5], ["Ta", "2h", 0.5, 0.5, 0.2985], ["O", "1d", 0.5, 0.5, 0.5], ["O", "2h", 0.5, 0.5, 0.1388], ["O", "4i", 0, 0.5, 0.3381]], "relaxed_in": "r²SCAN", "starting_structure": "a calculated one from the Open Quantum Materials Database"}, "ground_state": {"method": "r²SCAN", "program": "our DFT code", "energy_above_hull_meV_per_atom": 42, "magnetic_order_without_4f_moments": "none"}, "notes_on_the_results": {"notes": ["The crystal is so anisotropic that its polycrystal's shear modulus, and what follows from that, is only a rough guide."]}, "run_times": {"this_property": ["Our DFT code, r²SCAN relaxation in a fixed cell for the elastic constants, 2 runs (11 atoms, 128 k-points, 5 steps): 17 s each on 16 vCPUs (AMD EPYC).", "Our DFT code, r²SCAN relaxation in a fixed cell for the elastic constants, 3 runs (11 atoms, 128 k-points): from 19 s (4 steps) to 23 s (6 steps) on 4 vCPUs (AMD EPYC), summing to 63 s.", "Together these used 13 vCPU-minutes."]}}